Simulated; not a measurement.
{"material": "amorphous Ca₀.₆Hf₀.₄O₁.₄ on InAs", "family": "amorphous insulators on silicon, germanium and other cubic channels", "design": {"channel": "InAs", "host": "Ca", "guest": "Hf", "share": 0.4, "nitrogen": 0}, "what": "one periodic stack of amorphous Ca₀.₆Hf₀.₄O₁.₄ and InAs(001), with two interfaces", "formula": "Ca39Hf26In48As40O103", "method": "A stack is periodic, with two abrupt interfaces on InAs(001), and has no native oxide, interlayer, hydrogen or fixed charge. Both of the channel's faces end in In. The insulator has just enough extra anions to take the electrons of the faces' cut bonds. The insulator was melted and quenched between the faces by the learned potential PET-MAD, with every mass set to 25 u, under restraints that keep the channel whole, its back bonds free of anions, the anions apart and the film unpolarised. Then r²SCAN relaxed it for up to about eight steps at one k-point, with the channel's inner planes held, and lined up the two sides by the potentials at their atoms. The insulator's edges are medians over 6 cells of the glass alone, which PET-MAD quenched and r²SCAN relaxed. They are from PBE0 with 1/ε∞ of exact exchange, in one snapshot of PET-MAD's zero-point and 300 K vibrations. The channel's edges are HSE06's at r²SCAN's lattice, with the valence edge raised as spin–orbit coupling raises r²SCAN's. The code is our DFT code, but for the channel's lattice and spin–orbit shift and the glass's ε∞, which are VASP's.", "check_against_measurements": {"summary": "This method failed its check, against internal photoemission from one group on 12 channels and photoemission from seven groups on silicon. Between channels, a change in the insulator's conduction edge over the channel's valence edge was 0.68 eV off (root mean square), where 0.5 was allowed and predicting no change gives 0.70. A change of insulator was 0.69 eV off for electrons, against 0.64, and 0.87 for holes, against 0.92. Without silica, both were about twice as far off as predicting no change. Against internal photoemission, the conduction edges of insulators other than silica lay 0.5 eV too low on silicon, on average, and 0.5 eV too high on germanium. Barriers for holes were 0.7 eV too high on average, and Al₂O₃'s and HfO₂'s on silicon 0.9 to 2.3 eV too high. Nine of the alloy channels weren't compared, SiGe among them. The channel's gap, which the barrier for electrons subtracts, is unchecked, as are the density, the permittivity and the bonds.", "properties": {}}, "caveats": ["The potential feels no long-range field, and it sets where the ions near the interface end up, and so the interface's dipole. Melting eight pairs again in r²SCAN moved their mean barriers by up to 0.7 eV, and the standard errors leave that out.", "A stack has a gap if r²SCAN gives it over 0.3 eV at its one k-point. The others are averaged in, and the mean is unsound if they are the majority.", "By our own rule, a cell is partly crystallised if its cations' strongest Bragg peak is over half a perfect crystal's. Glassy ones have 0.15 to 0.4 of it, and some lie between.", "The hybrid's gaps of these glasses can miss those of real films by about 2 eV either way. Silica's is 9.9 eV against a measured 8.9 (Afanas'ev and Stesmans, 2000)."], "this_stack": {"electron_barrier_ev": 3.663, "hole_barrier_ev": 2.056, "r2scan_gap_at_one_k_point_ev": 1.32}, "mean_of_all_stacks": {"electron_barrier_ev": 3.398, "hole_barrier_ev": 2.322, "percent_with_a_gap": 100.0}, "partly_crystallised": false, "strongest_bragg_peak_of_the_cations": 0.199, "mean_atom_of_the_channel_faces": {"bonds_to_insulator_anions": 2.188, "bonds_to_insulator_cations": 0.188, "bonds_along_the_face": 0.0, "share_with_under_four_bonds": 0.0}, "largest_force_left_ev_angstrom": 0.11, "quench_ps": 13.8, "structure_from_learned_potential": {"lattice_angstrom": [[12.219, 0.0, 0.0], [0.0, 12.219, 0.0], [0.0, 0.0, 35.339]], "sites_fractional": [["In", 0.9612, 0.9739, 0.4331], ["In", 0.2736, 0.2836, 0.434], ["In", 0.0376, 0.5327, 0.4312], ["In", 0.2457, 0.758, 0.433], ["In", 0.521, 0.0133, 0.4362], ["In", 0.7262, 0.2351, 0.4333], ["In", 0.4713, 0.534, 0.4439], ["In", 0.761, 0.7426, 0.4254], ["As", 0.1329, 0.3813, 0.3882], ["As", 0.3759, 0.1241, 0.3942], ["As", 0.1208, 0.8844, 0.3899], ["As", 0.3729, 0.6363, 0.3893], ["As", 0.6115, 0.3831, 0.3945], ["As", 0.8697, 0.1259, 0.3912], ["As", 0.6295, 0.8799, 0.3894], ["As", 0.8847, 0.615, 0.387], ["In", 0.0019, 0.2517, 0.3465], ["In", 0.2519, 0.0037, 0.3465], ["In", 0.0045, 0.7534, 0.3452], ["In", 0.2544, 0.5037, 0.3444], ["In", 0.5036, 0.2517, 0.3479], ["In", 0.7511, 0.0018, 0.3446], ["In", 0.5039, 0.7555, 0.3457], ["In", 0.7429, 0.4894, 0.3471], ["As", 0.125, 0.125, 0.3025], ["As", 0.375, 0.375, 0.3025], ["As", 0.125, 0.625, 0.3025], ["As", 0.375, 0.875, 0.3025], ["As", 0.625, 0.125, 0.3025], ["As", 0.875, 0.375, 0.3025], ["As", 0.625, 0.625, 0.3025], ["As", 0.875, 0.875, 0.3025], ["In", 0.0, 0.0, 0.2593], ["In", 0.25, 0.25, 0.2593], ["In", 0.0, 0.5, 0.2593], ["In", 0.25, 0.75, 0.2593], ["In", 0.5, 0.0, 0.2593], ["In", 0.75, 0.25, 0.2593], ["In", 0.5, 0.5, 0.2593], ["In", 0.75, 0.75, 0.2593], ["As", 0.125, 0.375, 0.2161], ["As", 0.375, 0.125, 0.2161], ["As", 0.125, 0.875, 0.2161], ["As", 0.375, 0.625, 0.2161], ["As", 0.625, 0.375, 0.2161], ["As", 0.875, 0.125, 0.2161], ["As", 0.625, 0.875, 0.2161], ["As", 0.875, 0.625, 0.2161], ["In", 0.0, 0.25, 0.1729], ["In", 0.25, 0.0, 0.1729], ["In", 0.0, 0.75, 0.1729], ["In", 0.25, 0.5, 0.1729], ["In", 0.5, 0.25, 0.1729], ["In", 0.75, 0.0, 0.1729], ["In", 0.5, 0.75, 0.1729], ["In", 0.75, 0.5, 0.1729], ["As", 0.125, 0.125, 0.1297], ["As", 0.375, 0.375, 0.1297], ["As", 0.125, 0.625, 0.1297], ["As", 0.375, 0.875, 0.1297], ["As", 0.625, 0.125, 0.1297], ["As", 0.875, 0.375, 0.1297], ["As", 0.625, 0.625, 0.1297], ["As", 0.875, 0.875, 0.1297], ["In", 0.9995, 0.9998, 0.0875], ["In", 0.2597, 0.2503, 0.0827], ["In", 0.0024, 0.5002, 0.088], ["In", 0.2464, 0.7555, 0.0877], ["In", 0.5029, 0.9989, 0.0836], ["In", 0.7545, 0.2438, 0.086], ["In", 0.503, 0.4942, 0.0865], ["In", 0.7488, 0.7523, 0.0854], ["As", 0.134, 0.3928, 0.0425], ["As", 0.3925, 0.1269, 0.0357], ["As", 0.1216, 0.8778, 0.043], ["As", 0.3719, 0.625, 0.048], ["As", 0.6418, 0.3779, 0.0398], ["As", 0.8693, 0.1076, 0.0429], ["As", 0.6413, 0.8829, 0.0366], ["As", 0.8797, 0.6252, 0.0444], ["In", 0.0033, 0.2481, 0.0122], ["In", 0.2216, 0.0221, 0.0011], ["In", 0.9958, 0.7521, 0.999], ["In", 0.22, 0.5581, 0.0003], ["In", 0.5734, 0.2196, 0.9962], ["In", 0.7823, 0.9834, 0.9824], ["In", 0.5079, 0.7403, 0.0079], ["In", 0.8029, 0.4716, 0.9992], ["O", 0.5196, 0.2427, 0.942], ["O", 0.5247, 0.9327, 0.4892], ["O", 0.0389, 0.9479, 0.7109], ["O", 0.97, 0.4999, 0.5965], ["O", 0.5028, 0.833, 0.8325], ["Hf", 0.994, 0.3668, 0.6927], ["Ca", 0.8367, 0.9964, 0.5834], ["O", 0.8036, 0.7686, 0.8854], ["O", 0.1195, 0.4749, 0.6995], ["Ca", 0.7076, 0.4442, 0.7193], ["Ca", 0.3645, 0.5699, 0.5891], ["Ca", 0.7155, 0.8678, 0.5031], ["O", 0.7073, 0.1381, 0.9657], ["O", 0.8149, 0.0801, 0.6974], ["O", 0.5687, 0.7067, 0.891], ["O", 0.3469, 0.489, 0.7031], ["O", 0.8832, 0.499, 0.7074], ["Ca", 0.2268, 0.6325, 0.6847], ["Hf", 0.4247, 0.4059, 0.831], ["O", 0.3651, 0.402, 0.4647], ["Ca", 0.1462, 0.6859, 0.9072], ["Ca", 0.3048, 0.935, 0.8892], ["O", 0.3729, 0.7653, 0.5624], ["Ca", 0.7663, 0.345, 0.848], ["O", 0.3099, 0.799, 0.6855], ["O", 0.8279, 0.2335, 0.803], ["O", 0.5788, 0.1435, 0.655], ["O", 0.1969, 0.6165, 0.7572], ["Ca", 0.9759, 0.3035, 0.6037], ["Hf", 0.3704, 0.8734, 0.7907], ["O", 0.4265, 0.4817, 0.8901], ["Ca", 0.6154, 0.0729, 0.909], ["O", 0.1146, 0.661, 0.972], ["Ca", 0.01, 0.099, 0.6789], ["O", 0.8188, 0.1876, 0.594], ["Hf", 0.0948, 0.603, 0.5883], ["Hf", 0.7881, 0.2199, 0.5379], ["O", 0.4214, 0.0304, 0.7811], ["O", 0.9021, 0.4863, 0.8643], ["O", 0.7103, 0.9184, 0.9224], ["O", 0.234, 0.8688, 0.8315], ["Ca", 0.5314, 0.327, 0.4905], ["O", 0.0236, 0.8182, 0.8969], ["O", 0.7546, 0.0619, 0.5288], ["Hf", 0.2161, 0.448, 0.7498], ["O", 0.0799, 0.2783, 0.8412], ["O", 0.1851, 0.1289, 0.7975], ["O", 0.0518, 0.4427, 0.4801], ["O", 0.4707, 0.8018, 0.7541], ["O", 0.2298, 0.8515, 0.7604], ["O", 0.2627, 0.4077, 0.851], ["O", 0.0114, 0.6604, 0.5423], ["O", 0.787, 0.586, 0.5374], ["O", 0.05, 0.9714, 0.4826], ["Hf", 0.7654, 0.9416, 0.6731], ["O", 0.0716, 0.435, 0.7759], ["O", 0.9163, 0.0484, 0.7838], ["O", 0.4699, 0.6456, 0.6439], ["Hf", 0.1723, 0.7258, 0.8005], ["O", 0.1097, 0.6454, 0.8444], ["O", 0.3996, 0.7676, 0.963], ["O", 0.3425, 0.7016, 0.8064], ["Ca", 0.9387, 0.48, 0.5293], ["Hf", 0.2618, 0.4299, 0.9071], ["O", 0.3381, 0.6986, 0.8899], ["O", 0.8527, 0.8217, 0.6943], ["O", 0.8765, 0.8356, 0.9664], ["Ca", 0.5722, 0.7395, 0.6006], ["O", 0.1044, 0.484, 0.9091], ["O", 0.5968, 0.4863, 0.4799], ["O", 0.9827, 0.7275, 0.6146], ["O", 0.3538, 0.4446, 0.7812], ["O", 0.5071, 0.5517, 0.8201], ["O", 0.9401, 0.2969, 0.5404], ["Ca", 0.5731, 0.0859, 0.5233], ["O", 0.6432, 0.4344, 0.6545], ["Hf", 0.3098, 0.1561, 0.7567], ["Ca", 0.0448, 0.2443, 0.7812], ["O", 0.3175, 0.5298, 0.9516], ["O", 0.4428, 0.0619, 0.8861], ["Hf", 0.8008, 0.0761, 0.8286], ["Ca", 0.2996, 0.3106, 0.6783], ["O", 0.6586, 0.0006, 0.8484], ["O", 0.7668, 0.3636, 0.9131], ["O", 0.1209, 0.155, 0.9868], ["O", 0.8624, 0.8509, 0.4562], ["O", 0.906, 0.0556, 0.9372], ["O", 0.7369, 0.8099, 0.8133], ["Ca", 0.5694, 0.3825, 0.5955], ["Hf", 0.9306, 0.442, 0.9166], ["O", 0.1313, 0.6557, 0.4591], ["O", 0.5892, 0.7602, 0.5365], ["O", 0.1454, 0.9091, 0.6483], ["Hf", 0.003, 0.8325, 0.66], ["Ca", 0.9985, 0.7996, 0.4995], ["O", 0.2083, 0.2836, 0.7383], ["O", 0.6346, 0.2772, 0.5411], ["Hf", 0.2002, 0.9038, 0.707], ["Ca", 0.0927, 0.1283, 0.9253], ["O", 0.4683, 0.8863, 0.6335], ["Hf", 0.6649, 0.8381, 0.8616], ["Ca", 0.0777, 0.4614, 0.8391], ["Ca", 0.2256, 0.5233, 0.4964], ["O", 0.5856, 0.1606, 0.4609], ["O", 0.3672, 0.2422, 0.8157], ["O", 0.2597, 0.0515, 0.7163], ["Ca", 0.7306, 0.7028, 0.9404], ["O", 0.852, 0.8363, 0.5463], ["Ca", 0.3647, 0.15, 0.934], ["Hf", 0.8108, 0.1662, 0.749], ["Hf", 0.8611, 0.6989, 0.5741], ["O", 0.4219, 0.6436, 0.4893], ["O", 0.6278, 0.93, 0.7042], ["O", 0.6798, 0.7028, 0.473], ["O", 0.8497, 0.5539, 0.9491], ["Ca", 0.4897, 0.7979, 0.6904], ["O", 0.5758, 0.6219, 0.966], ["O", 0.9049, 0.9811, 0.8579], ["O", 0.2523, 0.0076, 0.945], ["Ca", 0.0102, 0.6069, 0.737], ["Hf", 0.4503, 0.6802, 0.8486], ["Ca", 0.8196, 0.5299, 0.6451], ["Ca", 0.5772, 0.3837, 0.9097], ["O", 0.8865, 0.3334, 0.9774], ["Ca", 0.6254, 0.8954, 0.7709], ["Ca", 0.7393, 0.236, 0.6562], ["O", 0.6929, 0.9445, 0.6194], ["Ca", 0.2164, 0.0181, 0.4734], ["O", 0.9129, 0.9676, 0.6401], ["O", 0.2025, 0.5211, 0.5572], ["O", 0.3058, 0.8529, 0.4778], ["O", 0.2165, 0.6526, 0.6211], ["O", 0.0762, 0.7339, 0.6968], ["O", 0.9727, 0.2771, 0.9143], ["Hf", 0.2221, 0.2164, 0.8474], ["Hf", 0.433, 0.7909, 0.5125], ["O", 0.7467, 0.6785, 0.6119], ["Hf", 0.8919, 0.9014, 0.9086], ["O", 0.9514, 0.2401, 0.7261], ["Hf", 0.439, 0.642, 0.9335], ["Hf", 0.49, 0.5085, 0.6711], ["Hf", 0.6326, 0.6029, 0.5185], ["O", 0.77, 0.1694, 0.8782], ["Hf", 0.8309, 0.2136, 0.9299], ["Ca", 0.0145, 0.2607, 0.4833], ["O", 0.7026, 0.2619, 0.7235], ["Ca", 0.5644, 0.1245, 0.7183], ["O", 0.5691, 0.5618, 0.7179], ["O", 0.8779, 0.3542, 0.6527], ["O", 0.5656, 0.3244, 0.8481], ["O", 0.1863, 0.1954, 0.4725], ["Hf", 0.5467, 0.02, 0.6214], ["Ca", 0.9279, 0.7088, 0.8438], ["Ca", 0.4356, 0.6008, 0.7601], ["O", 0.6946, 0.0714, 0.7762], ["O", 0.4168, 0.4134, 0.6294], ["O", 0.5442, 0.5397, 0.5623], ["O", 0.1828, 0.0759, 0.8727], ["Ca", 0.0872, 0.9902, 0.8271], ["O", 0.821, 0.2578, 0.4803], ["O", 0.082, 0.2675, 0.657], ["Ca", 0.5067, 0.1277, 0.8304], ["O", 0.4163, 0.2236, 0.7216], ["Ca", 0.9248, 0.8841, 0.7525], ["Ca", 0.2955, 0.8258, 0.621], ["O", 0.0109, 0.756, 0.7865], ["O", 0.4868, 0.0692, 0.5747], ["O", 0.2506, 0.2708, 0.9094]]}, "structure_after_r2scan": {"lattice_angstrom": [[12.219, 0.0, 0.0], [0.0, 12.219, 0.0], [0.0, 0.0, 35.339]], "sites_fractional": [["In", 0.9505, 0.9698, 0.4343], ["In", 0.2609, 0.2795, 0.434], ["In", 0.0267, 0.53, 0.4313], ["In", 0.2322, 0.7561, 0.4337], ["In", 0.5092, 0.0092, 0.4362], ["In", 0.715, 0.2298, 0.4326], ["In", 0.454, 0.5341, 0.4448], ["In", 0.7492, 0.7412, 0.4261], ["As", 0.1275, 0.3832, 0.3878], ["As", 0.3689, 0.1238, 0.3936], ["As", 0.1111, 0.8837, 0.3901], ["As", 0.3657, 0.6396, 0.3895], ["As", 0.6054, 0.3817, 0.3943], ["As", 0.8656, 0.125, 0.3919], ["As", 0.6235, 0.8813, 0.3893], ["As", 0.8751, 0.6142, 0.3874], ["In", 0.9996, 0.2497, 0.3469], ["In", 0.2474, 0.0004, 0.3469], ["In", 0.9991, 0.749, 0.3458], ["In", 0.2535, 0.5033, 0.3447], ["In", 0.5005, 0.2493, 0.348], ["In", 0.7499, 0.0006, 0.345], ["In", 0.5018, 0.754, 0.3458], ["In", 0.7388, 0.4859, 0.3471], ["As", 0.125, 0.125, 0.3025], ["As", 0.375, 0.375, 0.3025], ["As", 0.125, 0.625, 0.3025], ["As", 0.375, 0.875, 0.3025], ["As", 0.625, 0.125, 0.3025], ["As", 0.875, 0.375, 0.3025], ["As", 0.625, 0.625, 0.3025], ["As", 0.875, 0.875, 0.3025], ["In", 0.0, 0.0, 0.2593], ["In", 0.25, 0.25, 0.2593], ["In", 0.0, 0.5, 0.2593], ["In", 0.25, 0.75, 0.2593], ["In", 0.5, 0.0, 0.2593], ["In", 0.75, 0.25, 0.2593], ["In", 0.5, 0.5, 0.2593], ["In", 0.75, 0.75, 0.2593], ["As", 0.125, 0.375, 0.2161], ["As", 0.375, 0.125, 0.2161], ["As", 0.125, 0.875, 0.2161], ["As", 0.375, 0.625, 0.2161], ["As", 0.625, 0.375, 0.2161], ["As", 0.875, 0.125, 0.2161], ["As", 0.625, 0.875, 0.2161], ["As", 0.875, 0.625, 0.2161], ["In", 0.0, 0.25, 0.1729], ["In", 0.25, 0.0, 0.1729], ["In", 0.0, 0.75, 0.1729], ["In", 0.25, 0.5, 0.1729], ["In", 0.5, 0.25, 0.1729], ["In", 0.75, 0.0, 0.1729], ["In", 0.5, 0.75, 0.1729], ["In", 0.75, 0.5, 0.1729], ["As", 0.125, 0.125, 0.1297], ["As", 0.375, 0.375, 0.1297], ["As", 0.125, 0.625, 0.1297], ["As", 0.375, 0.875, 0.1297], ["As", 0.625, 0.125, 0.1297], ["As", 0.875, 0.375, 0.1297], ["As", 0.625, 0.625, 0.1297], ["As", 0.875, 0.875, 0.1297], ["In", 0.9988, 0.0001, 0.0867], ["In", 0.2588, 0.2497, 0.0825], ["In", 0.0025, 0.4998, 0.0872], ["In", 0.2475, 0.7543, 0.0872], ["In", 0.5022, 0.9978, 0.0835], ["In", 0.7525, 0.2455, 0.0853], ["In", 0.5029, 0.494, 0.0858], ["In", 0.748, 0.752, 0.0853], ["As", 0.1333, 0.3904, 0.0417], ["As", 0.3885, 0.125, 0.0362], ["As", 0.1205, 0.875, 0.0431], ["As", 0.3704, 0.6224, 0.0472], ["As", 0.6378, 0.3776, 0.0393], ["As", 0.8655, 0.1077, 0.0427], ["As", 0.6392, 0.8821, 0.0376], ["As", 0.8769, 0.6234, 0.0445], ["In", 0.9979, 0.2494, 0.0113], ["In", 0.2166, 0.0215, 0.0007], ["In", 0.9944, 0.7491, 0.999], ["In", 0.2187, 0.555, 0.9993], ["In", 0.5651, 0.2194, 0.9957], ["In", 0.7814, 0.982, 0.9829], ["In", 0.506, 0.7397, 0.0074], ["In", 0.7957, 0.4732, 0.9983], ["O", 0.5063, 0.2433, 0.9425], ["O", 0.5079, 0.93, 0.4892], ["O", 0.0171, 0.937, 0.711], ["O", 0.9514, 0.4901, 0.5964], ["O", 0.4839, 0.8211, 0.8314], ["Hf", 0.9716, 0.3587, 0.6933], ["Ca", 0.8174, 0.9935, 0.5836], ["O", 0.7855, 0.7731, 0.8826], ["O", 0.0976, 0.4662, 0.6995], ["Ca", 0.6851, 0.4395, 0.72], ["Ca", 0.3422, 0.5615, 0.5887], ["Ca", 0.6976, 0.8674, 0.5036], ["O", 0.6987, 0.1391, 0.9667], ["O", 0.7912, 0.0711, 0.6988], ["O", 0.5561, 0.6949, 0.889], ["O", 0.3245, 0.4754, 0.702], ["O", 0.8621, 0.4906, 0.708], ["Ca", 0.2055, 0.6221, 0.6842], ["Hf", 0.4116, 0.3965, 0.8292], ["O", 0.3522, 0.3981, 0.4648], ["Ca", 0.1361, 0.68, 0.9068], ["Ca", 0.3004, 0.9251, 0.8892], ["O", 0.3532, 0.7587, 0.5624], ["Ca", 0.7536, 0.3383, 0.8476], ["O", 0.2906, 0.7875, 0.6858], ["O", 0.8172, 0.225, 0.8035], ["O", 0.5598, 0.1316, 0.6549], ["O", 0.1798, 0.606, 0.7569], ["Ca", 0.9568, 0.2966, 0.6039], ["Hf", 0.352, 0.8631, 0.7901], ["O", 0.4137, 0.481, 0.8865], ["Ca", 0.6095, 0.0557, 0.9099], ["O", 0.1135, 0.6589, 0.9721], ["Ca", 0.9879, 0.0912, 0.6807], ["O", 0.7969, 0.1844, 0.5936], ["Hf", 0.074, 0.5952, 0.5881], ["Hf", 0.7692, 0.2153, 0.5376], ["O", 0.4054, 0.0193, 0.7794], ["O", 0.8923, 0.4859, 0.8646], ["O", 0.7109, 0.9136, 0.9325], ["O", 0.2206, 0.8583, 0.8322], ["Ca", 0.5202, 0.3226, 0.4875], ["O", 0.0055, 0.8057, 0.8957], ["O", 0.7339, 0.058, 0.5287], ["Hf", 0.198, 0.4368, 0.7488], ["O", 0.0668, 0.2682, 0.8413], ["O", 0.1694, 0.1192, 0.7977], ["O", 0.0346, 0.439, 0.4801], ["O", 0.4505, 0.7914, 0.7531], ["O", 0.2098, 0.842, 0.7608], ["O", 0.2504, 0.3963, 0.8508], ["O", 0.9904, 0.6559, 0.5427], ["O", 0.7688, 0.5818, 0.5375], ["O", 0.0351, 0.9689, 0.4847], ["Hf", 0.7454, 0.9344, 0.6726], ["O", 0.0532, 0.4259, 0.7758], ["O", 0.8846, 0.0333, 0.7817], ["O", 0.4464, 0.6317, 0.643], ["Hf", 0.1554, 0.7153, 0.8002], ["O", 0.1005, 0.6338, 0.845], ["O", 0.3984, 0.7692, 0.9626], ["O", 0.3254, 0.6905, 0.8064], ["Ca", 0.9199, 0.4749, 0.5288], ["Hf", 0.2522, 0.4245, 0.9064], ["O", 0.3262, 0.6971, 0.8911], ["O", 0.8311, 0.8129, 0.6934], ["O", 0.8814, 0.8342, 0.9667], ["Ca", 0.5508, 0.7267, 0.5998], ["O", 0.0949, 0.4773, 0.9101], ["O", 0.5808, 0.4851, 0.4796], ["O", 0.9612, 0.7176, 0.6153], ["O", 0.3357, 0.4333, 0.7802], ["O", 0.4925, 0.5429, 0.8173], ["O", 0.9224, 0.2915, 0.5406], ["Ca", 0.5519, 0.0841, 0.5235], ["O", 0.6215, 0.4218, 0.6537], ["Hf", 0.2892, 0.1432, 0.7552], ["Ca", 0.0263, 0.2362, 0.7816], ["O", 0.3145, 0.5251, 0.9507], ["O", 0.4396, 0.0521, 0.8851], ["Hf", 0.7883, 0.0687, 0.8288], ["Ca", 0.27, 0.2993, 0.6766], ["O", 0.656, 0.9801, 0.851], ["O", 0.755, 0.3608, 0.9131], ["O", 0.1136, 0.1518, 0.9866], ["O", 0.8485, 0.8496, 0.4574], ["O", 0.8977, 0.0549, 0.937], ["O", 0.7145, 0.7946, 0.8052], ["Ca", 0.5481, 0.3772, 0.5934], ["Hf", 0.9202, 0.4379, 0.9167], ["O", 0.1196, 0.6519, 0.4595], ["O", 0.5707, 0.7566, 0.5361], ["O", 0.1256, 0.8977, 0.6482], ["Hf", 0.9818, 0.8243, 0.6603], ["Ca", 0.981, 0.7972, 0.501], ["O", 0.1866, 0.2722, 0.7386], ["O", 0.6146, 0.2724, 0.5402], ["Hf", 0.1781, 0.8905, 0.7069], ["Ca", 0.0838, 0.1281, 0.9248], ["O", 0.4516, 0.8719, 0.6337], ["Hf", 0.6481, 0.8182, 0.8533], ["Ca", 0.0661, 0.4509, 0.839], ["Ca", 0.2116, 0.5181, 0.4961], ["O", 0.5743, 0.1558, 0.4602], ["O", 0.3571, 0.2317, 0.8156], ["O", 0.2357, 0.0398, 0.7159], ["Ca", 0.722, 0.7055, 0.9393], ["O", 0.8333, 0.8334, 0.547], ["Ca", 0.3577, 0.1443, 0.9313], ["Hf", 0.787, 0.1589, 0.7496], ["Hf", 0.841, 0.6952, 0.5744], ["O", 0.4, 0.64, 0.4897], ["O", 0.6064, 0.9218, 0.7028], ["O", 0.6636, 0.7012, 0.4728], ["O", 0.8422, 0.5543, 0.9484], ["Ca", 0.4715, 0.7817, 0.6897], ["O", 0.5712, 0.6226, 0.9659], ["O", 0.9007, 0.9848, 0.8586], ["O", 0.2467, 0.0033, 0.945], ["Ca", 0.9916, 0.5958, 0.7378], ["Hf", 0.432, 0.6658, 0.8481], ["Ca", 0.8002, 0.5215, 0.6448], ["Ca", 0.5648, 0.3799, 0.9083], ["O", 0.8809, 0.3358, 0.977], ["Ca", 0.6007, 0.8931, 0.7668], ["Ca", 0.7138, 0.234, 0.656], ["O", 0.6747, 0.9372, 0.6187], ["Ca", 0.2016, 0.0161, 0.4762], ["O", 0.8939, 0.9616, 0.6405], ["O", 0.1819, 0.515, 0.5565], ["O", 0.2889, 0.8514, 0.4786], ["O", 0.196, 0.6435, 0.6209], ["O", 0.057, 0.7274, 0.6977], ["O", 0.9604, 0.2737, 0.9139], ["Hf", 0.2109, 0.2087, 0.8464], ["Hf", 0.4142, 0.787, 0.5129], ["O", 0.7269, 0.6709, 0.612], ["Hf", 0.8798, 0.8989, 0.9079], ["O", 0.9284, 0.2321, 0.7267], ["Hf", 0.4329, 0.6424, 0.933], ["Hf", 0.4669, 0.4942, 0.6698], ["Hf", 0.616, 0.6007, 0.5184], ["O", 0.7534, 0.1631, 0.8786], ["Hf", 0.8183, 0.2099, 0.9294], ["Ca", 0.999, 0.2572, 0.4837], ["O", 0.6801, 0.2566, 0.724], ["Ca", 0.5429, 0.1194, 0.7177], ["O", 0.5455, 0.5542, 0.7158], ["O", 0.8579, 0.346, 0.6529], ["O", 0.5548, 0.32, 0.8468], ["O", 0.1721, 0.1933, 0.4726], ["Hf", 0.5269, 0.0078, 0.6215], ["Ca", 0.9197, 0.6911, 0.8468], ["Ca", 0.4146, 0.5915, 0.7591], ["O", 0.6646, 0.0737, 0.7795], ["O", 0.3941, 0.4021, 0.6276], ["O", 0.527, 0.5382, 0.5623], ["O", 0.1783, 0.0691, 0.8732], ["Ca", 0.0787, 0.9801, 0.8293], ["O", 0.8051, 0.2543, 0.4804], ["O", 0.0634, 0.2594, 0.6582], ["Ca", 0.4996, 0.1185, 0.8279], ["O", 0.3921, 0.2123, 0.7196], ["Ca", 0.903, 0.8675, 0.7529], ["Ca", 0.2772, 0.8157, 0.6215], ["O", 0.9927, 0.7427, 0.7882], ["O", 0.4674, 0.0554, 0.5746], ["O", 0.24, 0.2662, 0.9099]]}, "definitions": "The barrier for holes is the channel's valence edge less the insulator's, and that for electrons is the insulator's conduction edge less the channel's. By our own rule, the glass's valence edge passes over one filled level for every 20 anions, which in oxides usually puts it 0.2 to 0.7 eV under the highest, and with nitrogen can put it further. Its conduction edge passes over up to as many empty levels that are spread over fewer than ten atoms.", "run_times": ["r²SCAN and HSE06 on the channel's crystal in our DFT code (8 atoms): 52 s on 16 vCPUs (AMD EPYC).", "melt, quench and vibrations of the glass with PET-MAD, 6 runs (108 atoms): 1,564 to 2,542 s each on 4 vCPUs (AMD EPYC).", "r²SCAN relaxation of the glass in our DFT code, 6 runs (108 atoms): 190 to 633 s each on 16 vCPUs (AMD EPYC, Intel Xeon).", "levels of the glass in our DFT code, once with HSE06 and twice with dielectric-dependent PBE0, 6 runs (108 atoms): 453 to 905 s each on 16 vCPUs (AMD EPYC, Intel Xeon).", "melt and quench of the insulator on the channel with PET-MAD, 10 runs (256 atoms): 740 to 1,369 s each on 16 vCPUs (AMD EPYC, Intel Xeon).", "r²SCAN relaxation of the stack in our DFT code, 10 runs (256 atoms): 409 to 1,221 s each on 16 vCPUs (AMD EPYC, Intel Xeon)."]}